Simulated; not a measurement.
{"formula": "Ca3NiPt8", "space_group": "R-3m", "property": "electric field gradients and quadrupole couplings", "method": {"name": "r²SCAN", "program": "dft", "known_error": "These runs use's own PAW data, which differ from the ground state's."}, "notes": ["The gradients are for atoms at rest. Vzz is the tensor's principal value of largest size. A coupling is the size of eQVzz/h, for the isotope's tabulated quadrupole moment Q (Stone, IAEA, INDC(NDS)-0833, 2021). A site's number counts its element's sites in the structure's order.", "Spin–orbit coupling is left out, which can move the gradients at and beside Pt. In our tests it moved some heavy elements' by next to nothing, and Bi's in Bi₂Se₃ by over half."], "caution": "Some of these results are doubtful; see the notes after them.", "structure": {"cell": {"a": 5.374, "c": 25.694}, "sites": [["Ca", "3a", 0, 0, 0], ["Ca", "6c", 0, 0, 0.1412], ["Ni", "3b", 0, 0, 0.5], ["Pt", "6c", 0, 0, 0.3321], ["Pt", "18h", 0.1664, 0.8336, 0.2461]], "relaxed_in": "r²SCAN", "starting_structure": "a calculated one from the Open Quantum Materials Database"}, "values": {"sites": {"Ca1": {"Vzz_1e21_V_per_m2": 3.81, "asymmetry": 0.0, "isotope": "43Ca", "quadrupole_coupling_size_MHz": 3.76, "highest_NQR_line_MHz": 0.805}, "Ca2": {"Vzz_1e21_V_per_m2": 0.04, "asymmetry": 0.0, "isotope": "43Ca", "quadrupole_coupling_size_MHz": 0.044, "highest_NQR_line_MHz": 0.01}, "Ni": {"Vzz_1e21_V_per_m2": null}, "Pt1": {"Vzz_1e21_V_per_m2": -10.1, "asymmetry": 0.0, "Vzz_axis": "along c"}, "Pt2": {"Vzz_1e21_V_per_m2": -20.6, "asymmetry": 0.5, "Vzz_axis": "at 42° to its shortest bond (to Ni)"}}}, "ground_state": {"method": "r²SCAN", "program": "dft", "energy_above_hull_meV_per_atom": 53, "magnetic_order": "none"}, "notes_on_the_results": {"notes": ["In 10²¹ V/m², Vzz comes out as +0.32 (asymmetry 0.00) at Ni. That isn't given as a value, since it changes much with the k-points.", "By Löwdin's projections in the DFT code, Pt1's d orbitals hold 9.10 electrons, and dxy + dx²−y² − (dxz + dyz)/2 − dz² is +0.24, with z along the axis of Vzz; Pt2's d orbitals hold 9.01 electrons, and dxy + dx²−y² − (dxz + dyz)/2 − dz² is +0.19, with z along the axis of Vzz. These counts move charge from anions to cations, so they compare only between sites with like neighbours, and to about 0.03 electron. A positive imbalance makes Vzz more positive, but uneven p orbitals, which aren't counted, often outweigh it.", "The gradient at Pt1 and Pt2 is what is left of large parts that cancel.", "At Ca1 and Ca2, a coarser mesh of k-points may change the gradient by up to a quarter, or by 0.04 × 10²¹ V/m² where it is small.", "We haven't compared a gradient at Pt1 and Pt2 with measurement, so the known error doesn't cover it."]}, "run_times": {"this_property": ["r²SCAN single point with electric field gradients (12 atoms, 864 k-points): 1.7 min on 4 vCPUs (Intel Xeon).", "r²SCAN single point with electric field gradients on a coarser k-mesh as a check (12 atoms, 500 k-points): 53 s on 4 vCPUs (Intel Xeon).", "r²SCAN single point (12 atoms, 512 k-points): 45 s on 4 vCPUs (AMD EPYC).", "Together these used 13 vCPU-minutes."]}}